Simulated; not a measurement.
{"formula": "CsCd(NO2)3", "space_group": "R3", "property": "Seebeck coefficient against doping and temperature", "of": {"carriers": "holes"}, "method": {"name": "Boltzmann equation at a constant relaxation time, on HSE06's bands with spin–orbit coupling, as our own script fitted them to its levels and r²SCAN's", "program": "The DFT code and BoltzTraP2 26.3.1", "known_error": "In our only tests with gaps over 1 eV in r²SCAN, on three oxides and TiCoSb, whose gaps reach 2.2 eV, it fell short of all 14 measured coefficients, typically by a third."}, "notes": ["BoltzTraP2 interpolated the bands from 210 k-points that symmetry leaves distinct, and misses further points near the edges by about 1 meV.", "Each mass is that of one parabolic band with as many holes and the same conductivity or Seebeck coefficient.", "The values without an axis are for grains of all orientations side by side.", "While one sign of carrier conducts, the coefficient depends on how the relaxation time changes with energy, and not on its length. The second set of values has scattering in proportion to the density of states, which in doped crystals missed measurements by more, nearly always falling short, and sometimes had the wrong sign.", "Doping only moves the Fermi level in the static crystal's bands, which is crude at 10²¹ per cm³. Phonon drag and polarons are left out, and whether the crystal can be so doped or so heated isn't calculated.", "The remaining notes are on the crystal's structure and ground state.", "The gap in r²SCAN is typically 20 to 30% too narrow, by our tests."], "caution": "Some of these results are doubtful; see the notes after them.", "structure": {"cell": {"a": 7.731, "c": 9.396}, "sites": [["Cs", "3a", 0, 0, 0], ["Cd", "3a", 0, 0, 0.4632], ["N", "9b", 0.1776, 0.3869, 0.3056], ["O", "9b", 0.0098, 0.2348, 0.2854], ["O", "9b", 0.1042, 0.7253, 0.4077]], "relaxed_in": "r²SCAN", "starting_structure": "a measured one from the Crystallography Open Database"}, "values": {"net_doping_per_cm3": [1e+18, 1e+19, 1e+20, 1e+21], "seebeck_coefficient_microvolt_per_K": {"300 K": [712, 514, 316, 119], "600 K": [766, 568, 370, 171], "900 K": [796, 598, 400, 200]}, "seebeck_coefficient_with_scattering_by_density_of_states_microvolt_per_K": {"300 K": [709, 510, 313, 121], "600 K": [768, 569, 371, 173], "900 K": [798, 600, 401, 202]}, "seebeck_coefficient_by_axis_microvolt_per_K": {"a": {"300 K": [712, 514, 316, 119], "600 K": [766, 568, 369, 170], "900 K": [796, 597, 399, 199]}, "c": {"300 K": [713, 514, 316, 120], "600 K": [767, 569, 370, 172], "900 K": [798, 600, 401, 202]}}, "conductivity_over_relaxation_time_1e18_per_ohm_m_s": {"300 K": [0.016, 0.16, 1.6, 16], "600 K": [0.015, 0.15, 1.5, 15], "900 K": [0.015, 0.15, 1.5, 14]}, "conductivity_over_relaxation_time_by_axis_1e18_per_ohm_m_s": {"a": {"300 K": [0.016, 0.16, 1.6, 16], "600 K": [0.015, 0.15, 1.5, 15], "900 K": [0.015, 0.15, 1.5, 14]}, "c": {"300 K": [0.016, 0.16, 1.6, 16], "600 K": [0.016, 0.16, 1.6, 15], "900 K": [0.015, 0.15, 1.5, 15]}}, "fermi_level_below_the_valence_band_top_eV": {"300 K": [-0.16, -0.1, -0.04, 0.05], "600 K": [-0.36, -0.24, -0.12, 0.02], "900 K": [-0.57, -0.39, -0.21, -0.01]}, "conductivity_mass_in_electron_masses": {"300 K": [1.7, 1.7, 1.7, 1.8], "600 K": [1.8, 1.8, 1.8, 1.9], "900 K": [1.9, 1.9, 1.9, 2.0]}, "seebeck_mass_in_electron_masses": {"300 K": [5.5, 5.4, 5.4, 4.5], "600 K": [4.1, 4.1, 4.1, 3.7], "900 K": [3.5, 3.5, 3.5, 3.2]}, "highest_power_factor_over_relaxation_time_1e10_W_per_m_K2_s": {"300 K": 25, "600 K": 44, "900 K": 58}, "doping_at_that_power_factor_per_cm3": {"300 K": 5e+20, "600 K": 9e+20, "900 K": 1e+21}, "seebeck_coefficient_at_that_power_factor_microvolt_per_K": {"300 K": 174, "600 K": 177, "900 K": 200}, "gap_of_these_bands_eV": 4.25}, "ground_state": {"method": "r²SCAN", "program": "dft", "energy_above_hull_meV_per_atom": 101, "magnetic_order": "none"}, "notes_on_the_results": {"notes": ["The bands are r²SCAN's, corrected by a fit to HSE06's own levels at 47 k-points. Near the edges the fit misses a point that is left out of it by about 1 meV, on average.", "The bands have a gap of 4.25 eV, against a gap of 2.80 eV in r²SCAN with spin–orbit coupling.", "Within 0.3 eV of their top, the valence bands have maxima at Γ (one valley, shared by 2 bands).", "The highest power factor is sought among the dopings of 10¹⁷ to 10²¹ per cm³ that give the coefficient the carriers' own sign, and leave the Fermi level within 0.5 eV of the gap. At 900 K it is still rising at one of those limits.", "The remaining notes are on the crystal's structure and ground state.", "Learned potentials relaxed some other structures of this formula and put them higher, and DFT didn't calculate them, so one may still be lower."]}, "run_times": {"this_property": ["r²SCAN+SOC single point with band energies, 5 runs (11 atoms, 54 k-points): from 5 s (bands at 8 k-points) to 36 s (bands at 88 k-points) on 16 vCPUs, summing to 92 s.", "r²SCAN+SOC single point with band energies (11 atoms, 54 k-points, bands at 2 k-points): 15 s on 4 vCPUs (Intel Xeon).", "Gaussian-process model of a hybrid's correction to the bands, 3 runs: 1 to 2 s each on 4 vCPUs, summing to 5 s.", "HSE06+SOC single point with band energies, 2 runs (11 atoms, 32 k-points, light settings): 2.1 min (bands at 22 k-points) and 2.8 min (bands at 17 k-points) on 16 vCPUs.", "BoltzTraP2, band interpolation and Boltzmann transport (11 atoms, 12 bands, 210 irreducible k-points): 7 s on 4 vCPUs (Intel Xeon).", "BoltzTraP2, band interpolation and search for valleys (11 atoms, 12 bands, 210 irreducible k-points): 3 s on 4 vCPUs (Intel Xeon).", "Together these used 1.7 vCPU-hours."]}}